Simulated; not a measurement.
{"formula": "Tl2ErYS4", "space_group": "P2/m", "property": "refractive index and optical absorption", "method": {"name": "r²SCAN+rVV10 by independent particles, moved to HSE06's gap, without excitons, local fields, phonons or spin–orbit coupling", "program": "our DFT code", "known_error": "We have no test with 4f electrons held in the core, and in our tests on 54 other crystals with direct gaps over 1.2 eV, it missed the refractive index measured below the gap by 3% on average."}, "notes": ["If p, d or f levels of Tl form a band edge, spin–orbit coupling mixes them, which can brighten a weak or forbidden transition, though not one that parity forbids. The 4f electrons of Er are held in the core, so every transition from or to them is missing, and the real crystal can absorb light below these onsets.", "Spin–orbit coupling, which is left out, narrows the band gap by an estimated 0.12 eV, but hardly changes the least direct one.", "The onsets share the error of HSE06's gap. In our tests on six semiconductors with 4f electrons in the core, HSE06's gap was narrower than the measured one, mostly an edge of absorption, by 0.35 eV on average and by up to 0.6.", "Coordinates of k are in the reciprocal axes of the conventional cell.", "The remaining notes are on the crystal's structure and ground state.", "Er is calculated as trivalent, with its 4f electrons held in the core, so their moment and levels are left out. Its PAW file is pslibrary's, regenerated with an added f projector that was set by agreement with VASP.", "The gap in r²SCAN+rVV10 is typically 20 to 30% too narrow, by our tests.", "With spin–orbit coupling a gap in r²SCAN+rVV10 is usually too narrow, so it needn't be nearer the real one than the gap without.", "The ground state's values with spin–orbit coupling are our DFT code's without it, plus the changes that VASP finds in r²SCAN, since our DFT code can't add it with our PAW files that hold 4f electrons in the core."], "caution": "The crystal's structure or ground state is in some doubt; see the notes after the results.", "structure": {"cell": {"a": 6.876, "b": 3.969, "c": 7.804, "beta": 107.08}, "sites": [["Tl", "1a", 0, 0, 0], ["Tl", "1e", 0.5, 0.5, 0], ["Er", "1f", 0, 0.5, 0.5], ["Y", "1g", 0.5, 0, 0.5], ["S", "2m", 0.2303, 0, 0.6985], ["S", "2n", 0.2642, 0.5, 0.3004]], "relaxed_in": "r²SCAN+rVV10", "starting_structure": "a calculated one from the Alexandria database"}, "values": {"refractive_index_at_long_wavelengths": 2.57, "electronic_permittivity": 6.61, "refractive_index_at_589_nm": 2.74, "refractive_index_at_589_nm_by_polarisation": {"along b": 2.71, "along a": 2.71, "perpendicular to the ab plane": 2.82}, "birefringence_at_long_wavelengths": 0.089, "birefringence_at_589_nm": 0.11, "abbe_number": null, "onset_of_direct_absorption_at_1_per_μm_eV": 3.34, "onset_above_band_gap_eV": 1.39, "onset_of_direct_absorption_at_10_per_μm_eV": 3.74, "direct_absorption_at_589_nm_per_μm": 0, "efficiency_of_an_ideal_solar_cell_0.5_μm_thick_by_direct_absorption_percent": 1.1}, "ground_state": {"method": "r²SCAN+rVV10", "program": "our DFT code", "energy_above_hull_meV_per_atom": 0, "magnetic_order_without_4f_moments": "none"}, "notes_on_the_results": {"notes": ["Every transition is moved up by 0.45 eV, which makes the least direct gap 2.40 eV, as in HSE06. The band gap in HSE06 is 1.95 eV, and without phonons nothing is absorbed between the two.", "The transition across r²SCAN+rVV10's least direct gap, at the zone-boundary point k = (0, 0, 0.5), is forbidden or nearly so: its Kane energy 2|p|²/m is under 0.01 eV. The first transition at that point whose mean Kane energy is 1 eV or more lies 0.95 eV higher.", "Direct absorption that is under 1 per μm, but can still matter in a thick piece, begins at the least direct gap of 2.40 eV.", "The polarisations' onsets lie close together: their spread, from where one reaches 1 per μm to where all do, is 0.07 eV.", "Up to 9 eV, the mean ε₂, smoothed by 0.1 eV, has a peak of 17 at 4.7 eV.", "The mean index rises by 0.1441 from 656 to 486 nm, for an Abbe number of 12.1, which doesn't count, since the crystal absorbs at or near those wavelengths.", "Sunlight (AM1.5G) offers 15.7 mA/cm² above the band gap of 1.95 eV, of which a film 500 nm thick on a mirror, with no reflection at its front, absorbs 0.8 by direct transitions. With only the radiative loss of a perfect absorber with that gap, a film's efficiency would be 1.1%. With so indirect a gap a real film also absorbs with a phonon's help, as silicon does, and could be far more efficient.", "The remaining notes are on the crystal's structure and ground state.", "The ground state's band edges weren't searched for again with spin–orbit coupling, so its gap with that may be too wide."]}, "run_times": {"this_property": ["Our DFT code, HSE06 single point with band energies (8 atoms, 50 k-points, bands at 3 k-points): 45 s on 16 vCPUs (Intel Xeon).", "Our DFT code, r²SCAN+rVV10 single point with independent-particle optics (8 atoms, 80 k-points, 84 bands, k·p interpolation between the k-points): 61 s on 4 vCPUs (Intel Xeon).", "Our DFT code, r²SCAN+rVV10 single point with independent-particle optics (8 atoms, 80 k-points, 1 k-point for the optics, 25 empty bands): 24 s on 4 vCPUs (Intel Xeon).", "Together these used 18 vCPU-minutes."]}}